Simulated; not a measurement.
{"formula": "CsAsF6", "space_group": "R-3", "property": "electric field gradients and quadrupole couplings", "method": {"name": "r²SCAN", "program": "dft", "known_error": "In our tests on 74 crystals, 83 quadrupole couplings of various elements lay typically 10% from the measured ones, and within 25% four times in five, though small ones can be far off."}, "notes": ["The gradients are for atoms at rest. Vzz is the tensor's principal value of largest size. A coupling is the size of eQVzz/h, for the isotope's tabulated quadrupole moment Q (Stone, IAEA, INDC(NDS)-0833, 2021).", "The remaining notes are on the crystal's structure and ground state.", "The gap of a halide in r²SCAN is typically 25 to 35% too narrow, by our tests."], "values": {"sites": {"Cs": {"Vzz_1e21_V_per_m2": 1.67, "asymmetry": 0.0, "isotope": "133Cs", "quadrupole_coupling_size_MHz": 0.138, "highest_NQR_line_MHz": 0.03}, "As": {"Vzz_1e21_V_per_m2": -0.28, "asymmetry": 0.0, "Vzz_axis": "along c", "isotope": "75As", "quadrupole_coupling_size_MHz": 2.11, "highest_NQR_line_MHz": 1.06}, "F": {"Vzz_1e21_V_per_m2": 19.6, "asymmetry": 0.05}}}, "structure": {"cell": {"a": 7.707, "c": 7.913}, "sites": [["Cs", "3a", 0, 0, 0], ["As", "3b", 0, 0, 0.5], ["F", "18f", 0.0512, 0.204, 0.6279]], "relaxed_in": "r²SCAN", "starting_structure": "a calculated one from the Materials Project"}, "ground_state": {"method": "r²SCAN", "program": "dft", "energy_above_hull_meV_per_atom": 0, "magnetic_order": "none"}, "notes_on_the_results": {"notes": ["By Löwdin's projections, As's p orbital along the axis of Vzz holds 0.57 electrons, and the two across it 0.56 each on average. These counts move charge from anions to cations, so they compare only between sites with like neighbours, and to about 0.03 electron. In our tests an imbalance of under 0.2 electron followed the gradient poorly."]}, "run_times": {"this_property": ["r²SCAN single point with electric field gradients (8 atoms, 275 k-points): 8 s on 4 vCPUs (AMD EPYC).", "r²SCAN single point (8 atoms, 275 k-points): 9 s on 4 vCPUs (AMD EPYC).", "Together these used 68 vCPU-seconds."]}}